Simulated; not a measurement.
{"formula": "Mn2PS6", "space_group": "P-31m", "property": "band gap", "method": {"name": "HSE06, without phonons or spin–orbit coupling", "program": "dft", "known_error": "In our tests on 44 magnetic insulators of 3d metals, HSE06 missed the measured gap, mostly an edge of absorption, by 0.7 eV on average, and was usually too wide."}, "notes": ["Whether the gap is direct is judged in the zone of the magnetic cell, which is twice as large as the crystal's primitive cell and folds its bands.", "HSE06 can hold up moments and open a false gap in a compound that is really a metal, as many with one d electron or a mixed valence are.", "The remaining notes are on the crystal's structure and ground state.", "r²SCAN+rVV10 can choose the wrong magnetic order, or give one to a crystal that really has none."], "structure": {"cell": {"a": 5.755, "c": 5.648}, "sites": [["Mn", "2c", "1/3", "2/3", 0], ["P", "1a", 0, 0, 0], ["S", "6k", 0.3266, 0, 0.2267]], "relaxed_in": "r²SCAN+rVV10", "starting_structure": "a calculated one from the Alexandria database"}, "values": {"band_gap_eV": 0.21, "gap_type": "indirect", "least_direct_gap_eV": 0.36}, "ground_state": {"method": "r²SCAN+rVV10", "program": "dft", "energy_above_hull_meV_per_atom": 34, "band_gap_eV": 0.33, "magnetic_order": "antiferromagnetic"}, "run_times": {"this_property": ["HSE06 single point with band energies (18 atoms, 32 k-points, bands at 3 k-points, spin-polarised): 45 s on 16 vCPUs (Intel Xeon).", "PBEsol+U single point, 6 runs (18 atoms, 12 k-points, spin-polarised): 7 to 13 s each on 4 vCPUs (AMD EPYC), summing to 60 s.", "PBEsol+U search for the lowest filling of the orbitals (18 atoms, 12 k-points, spin-polarised, light settings): 12 s on 4 vCPUs (AMD EPYC).", "HSE06 single point with band energies (18 atoms, 32 k-points, bands at 3 k-points, spin-polarised): 2.9 min on 16 vCPUs (AMD EPYC).", "Together these used 64 vCPU-minutes."]}}